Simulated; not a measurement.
{"material": "amorphous Zn₀.₆Ti₀.₄O₁.₀₂N₀.₂₅ on 4H-SiC", "family": "amorphous insulators on GaN and silicon carbide", "design": {"channel": "4H-SiC", "host": "Zn", "guest": "Ti", "share": 0.4, "nitrogen": 0.2}, "what": "one cell of amorphous Zn₀.₆Ti₀.₄O₁.₀₂N₀.₂₅", "formula": "Ti22Zn33N14O56", "method": "Quenched from the melt with the learned potential PET-MAD, which also gave the vibrations, and relaxed with its cell in r²SCAN (our DFT code). The gap with vibrations is from one snapshot, so its difference from the gap at rest is noisy. A gap is at Γ. It passes over one filled level for every 20 anions, and up to as many empty ones that are spread over fewer than ten atoms. The optical permittivity is from r²SCAN in VASP.", "check_against_measurements": {"summary": "Barriers for holes were compared with 18 photoemission values from three groups, mostly of simple oxides on GaN. A change of insulator within one group's values was 0.63 eV off, against 1.03 eV for predicting no change, but among the metal oxides alone it was hardly better than predicting no change. Barriers for electrons failed the same check (1.6 eV off, no better than no change), and oxynitrides, the interface's own dipole and the other properties are unchecked.", "properties": {"barrier for holes": {"bar": "missed, with an error in a change of 0.63 eV, where 0.5 was allowed and predicting no change gives 1.03", "least_change_taken_as_resolved": "0.65 eV"}}, "failed": {"barrier for electrons": "an error in a change of 1.63 eV, against a bar of 0.50 and 1.60 for predicting no change"}}, "known_limit": "Against 12 measured cases on GaN and SiC, ten of this method's conduction edges were within about 0.8 eV, as often high as low. MgO's was about 3 eV too low, and that of an oxide of Al and Ti 1.5 eV too high. So a change in the barrier for electrons between insulators was no better than predicting none.", "caveats": ["By our own rule, a cell is partly crystallised if its cations' strongest Bragg peak is over half a perfect crystal's. Glassy ones have 0.15 to 0.4 of it, and some lie between.", "The hybrid's gaps of these glasses can miss those of real films by about 2 eV either way. Silica's is 9.9 eV against a measured 8.9 (Afanas'ev and Stesmans, 2000), and MgO's barriers on GaN are 2.3 eV for holes and 0.1 for electrons, against a measured 1.2 and 2.8 (Supardan and colleagues, 2019)."], "quench_ps": 15.3, "partly_crystallised": false, "density_g_cm3": 4.556, "optical_permittivity_zz": 4.754, "gap_ev": {"r2scan": 2.749, "hse06": 3.864, "dielectric_dependent_pbe0": 4.256, "dielectric_dependent_pbe0_with_vibrations": 4.196}, "cations": {"Ti": {"anions_around": 5.091, "median_bond_angstrom": 1.927}, "Zn": {"anions_around": 3.879, "median_bond_angstrom": 1.991}}, "largest_force_left_ev_angstrom": 0.047, "structure_from_learned_potential": {"lattice_angstrom": [[11.673, 0.0, 0.0], [0.0, 11.673, 0.0], [0.0, 0.0, 11.673]], "sites_fractional": [["O", 0.3289, 0.6154, 0.9082], ["Zn", 0.3218, 0.6225, 0.5373], ["O", 0.8904, 0.6964, 0.6751], ["N", 0.4125, 0.2148, 0.1065], ["Ti", 0.6327, 0.4944, 0.6269], ["O", 0.1499, 0.4674, 0.0018], ["Ti", 0.1534, 0.2984, 0.3733], ["O", 0.702, 0.0781, 0.4338], ["Ti", 0.1566, 0.5734, 0.8812], ["O", 0.3964, 0.6743, 0.6736], ["O", 0.7303, 0.2407, 0.7277], ["O", 0.8576, 0.5498, 0.305], ["Zn", 0.8558, 0.367, 0.4887], ["N", 0.0849, 0.6925, 0.9913], ["Ti", 0.6649, 0.3968, 0.3371], ["O", 0.7681, 0.478, 0.7217], ["Ti", 0.5834, 0.9272, 0.8517], ["Ti", 0.8157, 0.7871, 0.7834], ["Ti", 0.0808, 0.0879, 0.2663], ["Ti", 0.3127, 0.6559, 0.2947], ["Zn", 0.2578, 0.1628, 0.099], ["Zn", 0.4066, 0.2984, 0.2505], ["Zn", 0.8285, 0.0273, 0.8332], ["Zn", 0.1622, 0.4573, 0.6267], ["O", 0.9034, 0.7662, 0.1711], ["Ti", 0.7272, 0.1361, 0.5957], ["Zn", 0.806, 0.6369, 0.494], ["O", 0.9445, 0.1116, 0.1853], ["Ti", 0.5458, 0.116, 0.0809], ["O", 0.1249, 0.3142, 0.5579], ["O", 0.2481, 0.484, 0.7611], ["Zn", 0.6964, 0.9393, 0.1085], ["O", 0.6995, 0.15, 0.1153], ["N", 0.9016, 0.1604, 0.8977], ["Zn", 0.655, 0.721, 0.9869], ["O", 0.2125, 0.0376, 0.1931], ["Zn", 0.6864, 0.9155, 0.3817], ["Ti", 0.406, 0.5099, 0.7595], ["O", 0.8774, 0.2112, 0.5506], ["O", 0.0967, 0.8994, 0.5801], ["O", 0.5429, 0.8288, 0.3848], ["O", 0.0415, 0.9367, 0.3031], ["Zn", 0.1377, 0.8407, 0.4351], ["Zn", 0.2896, 0.7972, 0.7002], ["N", 0.5229, 0.9776, 0.154], ["O", 0.1379, 0.1885, 0.9806], ["O", 0.9543, 0.3447, 0.7299], ["O", 0.1442, 0.2542, 0.2145], ["O", 0.0673, 0.1263, 0.7263], ["O", 0.6673, 0.7594, 0.1502], ["N", 0.2853, 0.8349, 0.0328], ["Ti", 0.83, 0.2931, 0.8222], ["Zn", 0.4099, 0.3469, 0.012], ["O", 0.0385, 0.9524, 0.0064], ["O", 0.7249, 0.9404, 0.937], ["N", 0.2749, 0.8085, 0.3401], ["O", 0.627, 0.5669, 0.2962], ["Zn", 0.5549, 0.6641, 0.4213], ["N", 0.1667, 0.586, 0.5266], ["Zn", 0.42, 0.9372, 0.0216], ["N", 0.9258, 0.5139, 0.5318], ["Zn", 0.0781, 0.3294, 0.0649], ["Zn", 0.0337, 0.7994, 0.6875], ["Zn", 0.5271, 0.8243, 0.2193], ["O", 0.7372, 0.38, 0.9275], ["Zn", 0.9237, 0.6848, 0.0175], ["Zn", 0.1826, 0.0135, 0.6672], ["N", 0.9148, 0.3495, 0.0975], ["Ti", 0.7805, 0.4281, 0.0721], ["O", 0.8057, 0.5784, 0.0874], ["O", 0.4099, 0.4512, 0.1555], ["O", 0.7998, 0.701, 0.9093], ["O", 0.4515, 0.3964, 0.8687], ["N", 0.5093, 0.8071, 0.9337], ["O", 0.5647, 0.5687, 0.7715], ["O", 0.0981, 0.1516, 0.4073], ["Zn", 0.3885, 0.8999, 0.4162], ["O", 0.4265, 0.683, 0.1709], ["Ti", 0.0632, 0.0829, 0.8979], ["Zn", 0.1291, 0.5977, 0.1172], ["Ti", 0.1471, 0.8427, 0.9399], ["Zn", 0.55, 0.1633, 0.4211], ["O", 0.7959, 0.2989, 0.3276], ["N", 0.645, 0.6324, 0.5561], ["O", 0.3236, 0.9191, 0.5984], ["Ti", 0.0535, 0.5737, 0.4236], ["Zn", 0.7844, 0.1301, 0.2817], ["O", 0.5063, 0.9614, 0.7224], ["Ti", 0.5342, 0.537, 0.1626], ["O", 0.6475, 0.4084, 0.159], ["N", 0.5353, 0.3142, 0.357], ["Ti", 0.4299, 0.0441, 0.6134], ["O", 0.0125, 0.7242, 0.4169], ["O", 0.3022, 0.334, 0.3809], ["O", 0.0468, 0.4126, 0.3583], ["Ti", 0.4013, 0.7101, 0.0023], ["Zn", 0.2473, 0.8802, 0.1931], ["O", 0.788, 0.9609, 0.2469], ["Ti", 0.9112, 0.5296, 0.6886], ["O", 0.1748, 0.9762, 0.8413], ["N", 0.4054, 0.586, 0.4011], ["Zn", 0.9393, 0.9369, 0.144], ["O", 0.7746, 0.7597, 0.3788], ["O", 0.1701, 0.5894, 0.2687], ["Zn", 0.6053, 0.4693, 0.8932], ["O", 0.6906, 0.4096, 0.4989], ["Zn", 0.8588, 0.1889, 0.0597], ["Zn", 0.9203, 0.3984, 0.2564], ["Zn", 0.9182, 0.8352, 0.3397], ["O", 0.7631, 0.0208, 0.6779], ["Ti", 0.7875, 0.6709, 0.2344], ["O", 0.5172, 0.0591, 0.934], ["O", 0.5555, 0.582, 0.0138], ["Zn", 0.4404, 0.275, 0.6571], ["Ti", 0.0137, 0.2352, 0.6308], ["O", 0.9297, 0.8905, 0.801], ["O", 0.0346, 0.5463, 0.7891], ["O", 0.3354, 0.151, 0.6697], ["Zn", 0.4292, 0.4226, 0.4531], ["O", 0.5625, 0.1637, 0.5998], ["N", 0.4612, 0.4323, 0.6224], ["O", 0.6672, 0.8173, 0.7483], ["O", 0.4372, 0.0487, 0.4512], ["O", 0.1654, 0.7527, 0.7948], ["Zn", 0.5606, 0.7174, 0.6769]]}, "structure_after_r2scan": {"lattice_angstrom": [[11.718, 0.132, 0.274], [0.132, 11.53, 0.066], [0.274, 0.066, 11.615]], "sites_fractional": [["O", 0.3436, 0.6102, 0.91], ["Zn", 0.313, 0.6243, 0.5497], ["O", 0.9174, 0.6815, 0.6786], ["N", 0.3991, 0.235, 0.0906], ["Ti", 0.6326, 0.4972, 0.6252], ["O", 0.1905, 0.4458, 0.0119], ["Ti", 0.1577, 0.3002, 0.3734], ["O", 0.699, 0.0727, 0.4517], ["Ti", 0.1608, 0.5742, 0.8766], ["O", 0.4001, 0.6789, 0.6769], ["O", 0.73, 0.2513, 0.7306], ["O", 0.83, 0.5403, 0.3096], ["Zn", 0.8496, 0.3566, 0.4919], ["N", 0.0989, 0.6773, 0.0058], ["Ti", 0.6671, 0.401, 0.3343], ["O", 0.7748, 0.4819, 0.7116], ["Ti", 0.5925, 0.9377, 0.8233], ["Ti", 0.839, 0.7858, 0.7738], ["Ti", 0.0708, 0.0904, 0.2757], ["Ti", 0.3237, 0.6622, 0.2947], ["Zn", 0.2582, 0.1572, 0.1046], ["Zn", 0.4201, 0.3076, 0.2386], ["Zn", 0.8229, 0.0253, 0.8511], ["Zn", 0.1711, 0.4376, 0.6448], ["O", 0.8999, 0.7735, 0.1746], ["Ti", 0.7119, 0.1367, 0.6137], ["Zn", 0.7975, 0.6143, 0.4754], ["O", 0.9391, 0.1145, 0.1931], ["Ti", 0.5282, 0.1324, 0.0524], ["O", 0.1312, 0.3177, 0.5485], ["O", 0.2575, 0.4769, 0.769], ["Zn", 0.6865, 0.9846, 0.1032], ["O", 0.6815, 0.1627, 0.0752], ["N", 0.9024, 0.1592, 0.9008], ["Zn", 0.6693, 0.7501, 0.9787], ["O", 0.2006, 0.0324, 0.1986], ["Zn", 0.6814, 0.9163, 0.3848], ["Ti", 0.4141, 0.5159, 0.7599], ["O", 0.8702, 0.1983, 0.5524], ["O", 0.0698, 0.8637, 0.5699], ["O", 0.537, 0.8386, 0.3754], ["O", 0.0244, 0.9427, 0.322], ["Zn", 0.1369, 0.8435, 0.4227], ["Zn", 0.3097, 0.811, 0.7232], ["N", 0.5091, 0.9921, 0.135], ["O", 0.1359, 0.1737, 0.9828], ["O", 0.9589, 0.3361, 0.7119], ["O", 0.14, 0.2459, 0.221], ["O", 0.0586, 0.1197, 0.713], ["O", 0.661, 0.7426, 0.151], ["N", 0.2891, 0.8362, 0.0218], ["Ti", 0.8394, 0.2921, 0.8163], ["Zn", 0.3552, 0.3823, 0.0086], ["O", 0.0335, 0.9438, 0.0126], ["O", 0.7123, 0.935, 0.9451], ["N", 0.279, 0.8199, 0.3353], ["O", 0.6148, 0.5666, 0.3022], ["Zn", 0.5453, 0.6732, 0.4249], ["N", 0.1551, 0.5858, 0.5596], ["Zn", 0.4211, 0.9408, 0.9995], ["N", 0.925, 0.5041, 0.5219], ["Zn", 0.0829, 0.322, 0.0605], ["Zn", 0.0811, 0.7181, 0.6462], ["Zn", 0.5297, 0.8405, 0.2072], ["O", 0.7532, 0.392, 0.9203], ["Zn", 0.9372, 0.6915, 0.0201], ["Zn", 0.1242, 0.9699, 0.6719], ["N", 0.9213, 0.3502, 0.0963], ["Ti", 0.7919, 0.436, 0.0656], ["O", 0.8251, 0.5829, 0.0906], ["O", 0.4175, 0.4686, 0.1577], ["O", 0.821, 0.7135, 0.9115], ["O", 0.4571, 0.3887, 0.8669], ["N", 0.5158, 0.8114, 0.9162], ["O", 0.5699, 0.5661, 0.7715], ["O", 0.0802, 0.1567, 0.4231], ["Zn", 0.3857, 0.9201, 0.4017], ["O", 0.4337, 0.696, 0.1667], ["Ti", 0.0577, 0.0737, 0.903], ["Zn", 0.1551, 0.5737, 0.1231], ["Ti", 0.1489, 0.8316, 0.9454], ["Zn", 0.5455, 0.1709, 0.436], ["O", 0.8008, 0.2967, 0.3284], ["N", 0.6418, 0.6357, 0.5509], ["O", 0.2885, 0.9377, 0.6198], ["Ti", 0.0632, 0.5631, 0.4333], ["Zn", 0.795, 0.1292, 0.3122], ["O", 0.4939, 0.9349, 0.7035], ["Ti", 0.5444, 0.5484, 0.1591], ["O", 0.6594, 0.4158, 0.1569], ["N", 0.5374, 0.3162, 0.3533], ["Ti", 0.4024, 0.0467, 0.627], ["O", 0.0222, 0.7066, 0.4003], ["O", 0.3035, 0.3381, 0.373], ["O", 0.0554, 0.4196, 0.3447], ["Ti", 0.4195, 0.708, 0.9936], ["Zn", 0.2526, 0.8771, 0.1813], ["O", 0.7683, 0.9771, 0.2412], ["Ti", 0.9196, 0.5147, 0.6829], ["O", 0.1641, 0.9622, 0.8381], ["N", 0.3998, 0.5929, 0.4112], ["Zn", 0.9258, 0.9416, 0.1514], ["O", 0.7729, 0.763, 0.378], ["O", 0.1903, 0.5879, 0.2763], ["Zn", 0.604, 0.4618, 0.8979], ["O", 0.6886, 0.4068, 0.4975], ["Zn", 0.8514, 0.1945, 0.065], ["Zn", 0.9223, 0.4019, 0.2564], ["Zn", 0.9198, 0.8239, 0.3497], ["O", 0.7142, 0.0274, 0.7209], ["Ti", 0.7816, 0.676, 0.2299], ["O", 0.5112, 0.0648, 0.9054], ["O", 0.5678, 0.5908, 0.0063], ["Zn", 0.4534, 0.2852, 0.7039], ["Ti", 0.0197, 0.2146, 0.5998], ["O", 0.928, 0.9058, 0.7905], ["O", 0.0383, 0.5305, 0.8057], ["O", 0.3445, 0.1668, 0.7014], ["Zn", 0.429, 0.4225, 0.4539], ["O", 0.5597, 0.1746, 0.611], ["N", 0.4649, 0.4377, 0.6218], ["O", 0.6871, 0.8105, 0.7439], ["O", 0.425, 0.061, 0.4651], ["O", 0.1745, 0.7344, 0.8], ["Zn", 0.568, 0.7246, 0.6807]]}, "run_times": ["r²SCAN and HSE06 on the channel's crystal in our DFT code (8 atoms): 8 s on 16 vCPUs (Intel Xeon).", "melt, quench and vibrations of the glass with PET-MAD, 6 runs (125 atoms): 2,116 to 4,149 s each on 4 vCPUs (AMD EPYC).", "r²SCAN relaxation of the glass in our DFT code, 6 runs (125 atoms): 330 to 1,389 s each on 16 vCPUs (AMD EPYC, Intel Xeon).", "levels of the glass in our DFT code, once with HSE06 and twice with dielectric-dependent PBE0, 6 runs (125 atoms): 456 to 1,159 s each on 16 vCPUs (AMD EPYC, Intel Xeon).", "melt and quench of the insulator on the channel with PET-MAD, 10 runs (293 atoms): 778 to 2,453 s each on 16 vCPUs (AMD EPYC, Intel Xeon).", "r²SCAN relaxation of the stack in our DFT code, 10 runs (389 atoms): 245 to 793 s each on 16 vCPUs (AMD EPYC, Intel Xeon)."]}